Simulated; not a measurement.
{"formula": "BaReH9", "space_group": "Cmcm", "property": "band gap", "method": {"name": "HSE06, without phonons or spin–orbit coupling, but for the values that name the coupling", "program": "dft"}, "notes": ["The change that spin–orbit coupling makes to the gap is from HSE06 made self-consistent with it."], "structure": {"cell": {"a": 5.287, "b": 9.145, "c": 9.363}, "sites": [["Ba", "4a", 0, 0, 0], ["Re", "4c", 0, 0.3334, 0.25], ["H", "4c", 0, 0.1527, 0.25], ["H", "8f", 0, 0.4234, 0.0946], ["H", "8g", 0.225, 0.4652, 0.25], ["H", "16h", 0.2281, 0.2656, 0.1411]], "relaxed_in": "r²SCAN", "starting_structure": "a calculated one from the Open Quantum Materials Database"}, "values": {"band_gap_eV": 5.1, "gap_type": "direct", "valence_top_at": "Γ", "conduction_bottom_at": "Γ", "least_direct_gap_eV": 5.1, "band_gap_with_spin_orbit_eV": 4.85, "least_direct_gap_with_spin_orbit_eV": 4.85}, "ground_state": {"method": "r²SCAN", "program": "dft", "energy_above_hull_meV_per_atom": 0, "band_gap_eV": 4.41, "band_gap_with_spin_orbit_eV": 4.18, "magnetic_order": "none"}, "notes_on_the_results": {"on_the_method": {"known_error": "In our tests on crystals other than halides to which it gave 4 to 6 eV, HSE06 missed 14 measured band gaps by 0.4 eV on average, nearly always too narrow, and 28 edges of absorption by as much, either way."}}, "run_times": {"this_property": ["HSE06 single point with band energies (22 atoms, 24 k-points, bands at 1 k-point): 12 s on 16 vCPUs (AMD EPYC).", "HSE06 single point (22 atoms, 24 k-points): 12 s on 16 vCPUs (AMD EPYC).", "HSE06+SOC single point (22 atoms, 24 k-points): 38 s on 16 vCPUs (AMD EPYC).", "Together these used 17 vCPU-minutes."]}}